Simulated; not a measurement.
{"material": "amorphous B₅₅C₃₃N₁₂ at 3.109 g/cm³", "nominal_atomic_percent": {"B": 55.0, "C": 33.0, "N": 12.0}, "how_its_cells_were_made": "Learned potentials (NEPs) cooled 6 melts of about 100 atoms (starting temperature 3900 to 4600 K) at 9.7 to 150 K/ps, at the stated density. Of several coolings of each, the amorphous one of lowest energy was annealed by the learned potential PET-MAD. The amorphous ones were 6 from NEP89. VASP, in r²SCAN+rVV10 without spin, then relaxed each glass's atoms at 0 K. Springs hindered gas molecules from forming while it was hot. The density is an input. So fast a quench leaves far more dangling bonds than a real film has, and the composition may really crystallise or unmix.", "cells": 6, "density": {"method": "It's an input.", "g_per_cm3": 3.11}, "pressure": {"method": "The static pressure at that density, in r²SCAN+rVV10 by our DFT code.", "known_error": "It was within 1.5 GPa of VASP's in 19 films. It depends on the quench, and isn't a prediction of a deposited film's stress.", "caution": "Some of these results are doubtful; see the notes after them.", "gpa": 28.4, "notes_on_the_results": {"caution": ["At this density the quenched network is strongly compressed, so the values below aren't those of a film that is free of stress."]}}, "thermal_conductivity": {"method": "Calculated by the harmonic theory of Allen and Feldman, in r²SCAN+rVV10 without spin, by our plane-wave PAW DFT code. That relaxed each cell's atoms again at its volume, to 0.003 eV/Å, and found its force constants by perturbation theory, at 500 eV and the k-point (¼, ¼, ¼). They were interpolated to 4×4×4 wavevectors, with the long-ranged forces of the Born charges. Those forces are left out in cells 3 and 5, where the filled and empty levels at that k-point, which may be a defect's, lie within 0.5 eV, and the levels there are smeared by 0.05 eV. A mode's diffusivity sums its couplings to the others by the heat flux, and we gave that sum's delta function a Gaussian's standard deviation of 2.5 to 2.7 meV, which is four spacings of the lower half of the modes. The modes have Bose–Einstein statistics, and the structure is frozen at every temperature. Anharmonicity, the long free paths of sound waves, any electrons' heat and a film's interfaces are left out.", "known_error": "It failed its check, and can read far too low. For 17 films of silicon nitride, silicon and carbon at room temperature, it gave a median 0.7 of the measured value, and 0.4 to 1.0 for eight in ten. It told them apart no better than one constant does. Hydrogenated silicon came out at a third of the measured value, and a bulk diamond-like carbon at under a tenth. Three carbon films read 0.8 to 1.5 at room temperature, and 0.4 to 0.9 at 100 K.", "numerical_tests": "In tests on ten networks' cells, more k-points moved the value at 300 K by 1% or less, and the Born charges' forces by up to 3%. Twice the atoms raised silicon's by 11%. VASP's force constants, with our own sum, agreed within about 1% in one cell.", "cautions": ["Some of these results are doubtful; see the notes after them."], "at_300_k_w_per_m_k": 2.15, "its_standard_error_over_the_cells": 0.02, "by_cell_at_300_k_w_per_m_k": {"1": 2.08, "2": 2.17, "3": 2.13, "4": 2.17, "5": 2.23, "6": 2.14}, "thermal_diffusivity_at_300_k_mm2_per_s": 0.822, "by_temperature_w_per_m_k": {"100 K": 0.477, "150 K": 0.938, "200 K": 1.4, "250 K": 1.81, "300 K": 2.15, "400 K": 2.65, "500 K": 2.96, "600 K": 3.17}, "notes_on_the_results": {"cautions": ["In every cell, halving or doubling the Gaussian changes the value at 300 K by 11 to 15%.", "In every cell, halving or doubling the Gaussian changes the value at 100 K by 34 to 44%."]}}, "minimum_thermal_conductivity": {"method": "Cahill and Pohl's formula, for comparison, with the speeds of sound from Voigt's averages of VASP's r²SCAN+rVV10 elastic constants. For those a learned potential proposed how the ions follow a strain.", "known_error": "For 17 films, the value at 300 K was a median 0.75 of the measured one, and 0.55 to 1.5 for eight in ten. It told them apart no better than one constant does.", "longitudinal_and_transverse_speeds_km_per_s": [14.7, 8.76], "at_300_k_w_per_m_k": 1.9, "at_high_temperature_w_per_m_k": 5.3}, "thermodynamics": {"method": "Our harmonic sums over the same r²SCAN+rVV10 modes of our DFT code, at constant volume.", "known_error": "They weren't checked against measurements. They leave out anharmonicity, expansion, the glass transition and the configurational entropy.", "heat_capacity_j_per_g_k": {"100 K": 0.0945, "150 K": 0.251, "200 K": 0.446, "250 K": 0.649, "300 K": 0.842, "400 K": 1.17, "500 K": 1.41, "600 K": 1.58}, "vibrational_entropy_at_300_k_j_per_k_and_mole_of_atoms": 5.25, "zero_point_energy_mev_per_atom": 148.0}, "vibrations": {"method": "Our sums over the same harmonic r²SCAN+rVV10 modes and Allen–Feldman diffusivities of our DFT code, with the cells pooled. A participation ratio is 1 where all atoms share a mode's energy equally.", "known_error": "They weren't checked against measurements. In four cells of various glasses, VASP's wavenumbers agreed within about 5 cm⁻¹ (root mean square). So small a cell describes the lowest band poorly, and overstates a localised mode's participation ratio.", "columns": ["per cent of the modes", "their mean diffusivity in mm²/s", "per cent of the conductivity at 300 K", "their mean participation ratio at Γ", "per cent of the infrared intensity at Γ, by the Born charges of cells 1, 2, 4 and 6"], "by_wavenumber_per_cm": {"0 to 100": [0.1, 7.953, 2.0, null, 0.0], "100 to 200": [1.3, 2.924, 11.3, 0.17, 0.6], "200 to 300": [3.8, 1.4, 14.6, 0.36, 3.0], "300 to 400": [6.7, 0.977, 16.2, 0.46, 4.3], "400 to 500": [9.2, 0.835, 16.4, 0.49, 4.9], "500 to 600": [10.4, 0.775, 14.5, 0.53, 5.8], "600 to 700": [10.5, 0.698, 10.8, 0.52, 6.1], "700 to 800": [9.3, 0.586, 6.4, 0.5, 5.4], "800 to 900": [9.0, 0.448, 3.7, 0.45, 7.9], "900 to 1000": [9.3, 0.324, 2.1, 0.4, 9.6], "1000 to 1100": [9.6, 0.224, 1.1, 0.37, 13.1], "1100 to 1200": [8.8, 0.153, 0.5, 0.31, 14.1], "1200 to 1300": [6.9, 0.093, 0.2, 0.2, 13.6], "1300 to 1400": [3.7, 0.048, 0.0, 0.1, 8.7], "1400 to 1500": [1.2, 0.019, 0.0, 0.05, 1.9], "1500 to 1600": [0.2, 0.018, 0.0, 0.03, 1.0], "1600 to 1700": [0.1, 0.0, 0.0, 0.02, 0.1]}}, "dielectric_response": {"method": "Perturbation theory in r²SCAN+rVV10 by our DFT code, on a shifted 2×2×2 mesh, with the ions' part from the harmonic modes at Γ. One soft mode can dominate that part in a cell, so these are medians over cells 1, 2, 4 and 6.", "known_error": "These weren't checked against measurements, and defect levels in a quenched cell's gap can inflate them. In 16 cells the electronic constant was a median 7% above that of a method in VASP, and the static one 11%.", "electronic_dielectric_constant": 12.4, "static_dielectric_constant": 18.1, "mean_born_charges_e": {"B": 1.3, "C": -1.33, "N": -2.3}}, "run_times": ["r²SCAN+rVV10 relaxation, perturbation theory with a field and Allen–Feldman sums in our DFT code, 4 runs (98 to 102 atoms): 289 to 372 s each on 16 vCPUs (AMD EPYC).", "r²SCAN+rVV10 relaxation, perturbation theory and Allen–Feldman sums in our DFT code, 2 runs (98 atoms): 220 to 238 s each on 16 vCPUs (AMD EPYC)."]}